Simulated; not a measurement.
{"what": "Modifying a surface, as before an etch: added Cl, on bare Al(110)", "coverage": "4 Cl atoms in the cell, which is 4.4 per nm², or 1/2 for each (1×1) cell of the unreconstructed face", "series": "The coverage changes, through 1, 2, 4, 6, 8, 12 and 16 in the cell.", "method": "Plane-wave PAW DFT in our DFT code, with a smooth cutoff centred on 570 eV, a shifted 3×4 mesh, a dipole correction, and Gaussian smearing of 0.2 eV, extrapolated to zero. Slabs and gases were relaxed in r²SCAN+rVV10. RPBE and rev-vdW-DF2 are single points on the r²SCAN+rVV10 structures and lattice, and of those only rev-vdW-DF2 has dispersion. The cell keeps the untreated lattice, so a modified layer can be strained. Energies have no zero-point, thermal or spin–orbit terms, and none is a barrier. Each slab's energy had a search for lower electronic states, spin-polarised ones included. Each gas is the lowest of a few shapes, in each functional's own lowest spin, which needn't be the measured ground state.", "starting_surface": "Al₆₄, over 90.0 Å². The slab was cut from the bulk crystal, with 8 atomic layers. The lowest 3 are held at the bulk's places.", "search": "Basin hopping with short anneals, on the learned potentials PET-MAD-XS and PET-MAD-S (1.6), which have no spin, tried 6,482 structures, with the added atoms on the surface, in its bonds and beneath it. The lowest structures at a lower coverage (repeated at other sites) and with other added elements were also tried here, first on a learned potential. The surface's own atoms could move, but none was added or lost. A structure didn't count if a molecule had come off, if two like added atoms had bonded, if one lay among the held atoms, or if it stood over 6 Å above the starting top. DFT calculated 17 of them and relaxed 15, with PET-MAD-S choosing the optimiser's steps. DFT ranked them without spin, apart from the few that had a search for lower states. The lowest in this cell needn't be the real surface's form, nor one that it can reach.", "known_errors": "This kind's check against measurements passed for structures, and missed for energies and levels. In r²SCAN+rVV10, 25 bond lengths of adatoms on metals, Si and Ge were off by a mean 1.3% (0.03 Å), and the commonest site was right in all 30 layers, though for I on Ni(100) the lowest structure was a rebuilt one, and not the measured overlayer. It overbound H, O, Cl and I on metals by a mean 12% of the bond to the free atom (0.41 eV in 14 cases, against a mark of 8%), and by 28% in the four with a halogen. On those 14, rev-vdW-DF2 erred by 12% and RPBE by 5%. They take the lowest calculated coverage, which can be below the measured one. In r²SCAN+rVV10, eight changes of a work function, ionisation energy or electron affinity were off by a mean 38% (0.51 eV, against a mark of 25%), and 11 of 12 measured signs were right. The largest error was 87% (2.6 eV), for O on diamond, where the search found a rebuilt layer that the real surface needn't have. Against nine measured enthalpies of reactions among main-group gases, the bare electronic energies were off by a mean 2% (0.16 eV) in r²SCAN+rVV10, 8% in RPBE, 5% in rev-vdW-DF2 and 2% in HSE06. Against four of tungsten's fluorides, which also lack spin–orbit coupling, r²SCAN+rVV10 overbound by a mean 7% (0.9 eV). Removal energies haven't been checked against measurements, and aren't etch rates. They can jump by several eV between coverages, with how well the hole heals. Of about 1,600 whose remaining atoms another calculation also reached, a fifth were over 10% lower with the rest in its lowest known form. RPBE's removal energies can be far below the others'. In one test each on Si, TiN and HfO₂, relaxing the slabs in RPBE at its own volume raised them by 1, 5 and 19% (up to 0.65 eV), which closed under a fifth of that difference. A second search, twice as hard and from another seed, ended over 0.05 eV a cell above or below the first in 3 of 78 plain overlayers, and in 33 of 76 rebuilt layers. Those 33 differed by a median 3% of the mean reaction energy (0.04 eV), and four by over 10%. On the same structures and one k-point, VASP differed from our DFT code by a mean 0.7% in both 173 reaction energies (0.01 eV) and 100 removal energies (0.03 eV).", "lowest_structure_in_r²SCAN+rVV10": "The added atoms lie on the surface, and break none of its back bonds.", "reaction_energies_eV (negative is downhill)": [{"reaction": "1/2 Cl₂(g) → Cl(surface)", "mean_from_the_starting_surface": {"r²SCAN+rVV10": -2.51, "RPBE": -2.06, "rev-vdW-DF2": -2.31}, "methods_on_its_sign": "they agree", "mean_from_2_to_4_in_the_cell": {"r²SCAN+rVV10": -2.47, "RPBE": -1.97, "rev-vdW-DF2": -2.26}}, {"reaction": "Cl(g) → Cl(surface)", "mean_from_the_starting_surface": {"r²SCAN+rVV10": -3.82, "RPBE": -3.35, "rev-vdW-DF2": -3.72}, "methods_on_its_sign": "they agree"}, {"reaction": "HCl(g) → Cl(surface) + 1/2 H₂(g)", "mean_from_the_starting_surface": {"r²SCAN+rVV10": -1.55, "RPBE": -1.15, "rev-vdW-DF2": -1.45}, "methods_on_its_sign": "they agree"}], "taking_off_an_atom": {"about": "The energy to take one atom of the surface into the gas, alone or with ligands from within 5 Å. PET-MAD-S ranked up to 12 unlike atoms that have enough within that reach, mostly with only their own and the nearest others, and DFT relaxed what the easiest of those left behind. That had no further search, so each value is an upper bound on its reaction's energy in this cell. A lone atom was taken from a modified site. Bonds and moves are net changes, since a like atom can drop into the hole. Only these products were tried.", "from_this_surface": [{"leaves_as": "AlCl(g)", "its_unpaired_electrons_in_r²SCAN+rVV10": 0, "energy_eV": {"r²SCAN+rVV10": 2.51, "RPBE": 1.62, "rev-vdW-DF2": 2.0}, "methods_on_the_sign": "they agree", "bonds_cut": {"Al–Al": 7, "Al–Cl": 1}, "its_ligands": "It had none of its 1 ligand, and took 1 from other atoms.", "atoms_tried": 9, "largest_move_of_the_rest_Å": 0.75}, {"leaves_as": "AlCl₃(g)", "its_unpaired_electrons_in_r²SCAN+rVV10": 0, "energy_eV": {"r²SCAN+rVV10": 1.69, "RPBE": 0.61, "rev-vdW-DF2": 1.42}, "methods_on_the_sign": "they agree", "bonds_cut": {"Al–Al": 7, "Al–Cl": 3}, "its_ligands": "It had 2 of its 3 ligands, and took 1 from other atoms.", "atoms_tried": 5, "largest_move_of_the_rest_Å": 0.14}], "from_the_starting_surface": [{"leaves_as": "Al(g)", "its_unpaired_electrons_in_r²SCAN+rVV10": 1, "energy_eV": {"r²SCAN+rVV10": 3.92, "RPBE": 3.27, "rev-vdW-DF2": 3.48}, "methods_on_the_sign": "they agree", "bonds_cut": {"Al–Al": 7}, "atoms_tried": 3, "largest_move_of_the_rest_Å": 0.09}]}, "the_modified_layer": {"about": "All in r²SCAN+rVV10, as means over each group. For the surface's own atoms, two numbers are the values before and after the modification. Bonds are judged by distance. A back bond joins two of the starting surface's atoms, other than H and terminal groups, and counts as broken once it's 25% longer or another atom has gone into it. ICOHP (more negative for a stronger covalent bond, and not a bond energy) and the bond order ICOBI come from our DFT code's own, still provisional projection, and compare only between bonds of the same elements. Bader's charges are left out where their basins are in doubt. Löwdin's depend on the projection, and show only trends.", "added_atoms": [{"atoms": "2 Cl, bonded to 2 Al", "height_over_those_Å": 1.84, "Bader_charge_e": -0.88, "Löwdin_charge_e": -0.16, "Cl–Al": {"length_Å": 2.359, "range_Å": [2.27, 2.44], "ICOHP_eV": -4.01, "ICOBI": 0.5}}, {"atoms": "2 Cl, bonded to 1 Al", "height_over_those_Å": 2.14, "Bader_charge_e": -0.84, "Löwdin_charge_e": -0.28, "Cl–Al": {"length_Å": 2.142, "ICOHP_eV": -6.66, "ICOBI": 0.82}}], "lowest_and_highest_added_atom_over_the_starting_top_Å": [1.89, 2.27], "mean_distance_to_the_nearest_like_added_atom_Å": {"Cl": 4.18}, "the_surface's_atoms": [{"atoms": "4 Al, bonded to 1 Cl of the added atoms", "rise_Å": 0.05, "Bader_charge_e": [-0.07, 0.64], "change_of_Löwdin_charge_e": 0.24, "back_bonds_an_atom": {"before": 7.0, "kept": 7.0}, "kept_back_bonds": {"to": "Al", "length_Å": [2.789, 2.815], "ICOHP_eV": [-2.21, -2.01], "ICOBI": [0.37, 0.304]}}, {"atoms": "1 Al, bonded to 2 Cl of the added atoms", "rise_Å": 0.13, "Bader_charge_e": [-0.07, 0.74], "change_of_Löwdin_charge_e": 0.31, "back_bonds_an_atom": {"before": 7.0, "kept": 7.0}, "kept_back_bonds": {"to": "Al", "length_Å": [2.789, 2.87], "ICOHP_eV": [-2.21, -1.74], "ICOBI": [0.37, 0.26]}}], "broken_back_bonds_in_the_cell": 0}, "levels_eV": {"work_function_before_and_after": {"r²SCAN+rVV10": [4.18, 5.17], "RPBE": [4.03, 5.02], "rev-vdW-DF2": [4.26, 5.25]}, "its_change": {"r²SCAN+rVV10": 0.99, "RPBE": 1.0, "rev-vdW-DF2": 1.0}}, "other_structures": {"others_that_r²SCAN+rVV10_relaxed_to_within_0.01_to_0.2_eV_a_cell": 10, "some_with_other_sites_or_bonds (which needn't be the next lowest)": [{"r²SCAN+rVV10_energy_above_this_one_eV_a_cell": 0.07, "added_atoms": "3 Cl bonded to 2 Al; 1 Cl bonded to 1 Al. Broken bonds of the surface's own: 0."}, {"r²SCAN+rVV10_energy_above_this_one_eV_a_cell": 0.11, "added_atoms": "2 Cl bonded to 1 Al; 2 Cl bonded to 2 Al. Broken bonds of the surface's own: 7. New ones: 1."}, {"r²SCAN+rVV10_energy_above_this_one_eV_a_cell": 0.37, "added_atoms": "2 Cl bonded to 1 Al; 2 Cl bonded to 2 Al, with at least one of those over 0.6 Å above it. Broken bonds of the surface's own: 7."}]}, "structure": {"about": "Relaxed in r²SCAN+rVV10, in Cartesian Å, and without its 40 deepest atoms.", "cell": [[11.281, 0.0, 0.0], [0.0, 7.977, 0.0], [0.0, 0.0, 29.0]], "added": ["Cl 5.65 0.00 14.08", "Cl 11.27 0.00 14.07", "Cl 9.59 3.99 13.71", "Cl 1.69 3.99 13.70"], "others": ["Al 11.28 3.99 11.94", "Al 5.64 0.00 11.94", "Al 11.28 0.00 11.93", "Al 5.64 3.99 11.79", "Al 8.36 3.99 11.79", "Al 2.92 3.99 11.79", "Al 2.81 0.00 11.70", "Al 8.47 0.00 11.70", "Al 1.39 2.01 10.50", "Al 9.89 2.01 10.49", "Al 9.89 5.97 10.49", "Al 1.39 5.97 10.49", "Al 4.24 1.96 10.49", "Al 4.24 6.01 10.49", "Al 7.04 6.01 10.49", "Al 7.04 1.96 10.49", "Al 0.00 0.00 9.05", "Al 5.64 3.99 9.04", "Al 8.46 3.99 9.01", "Al 2.82 3.99 9.01", "Al 5.64 0.00 9.01", "Al 11.28 3.99 9.00", "Al 2.82 0.00 8.99", "Al 8.46 0.00 8.98"]}, "run_times": ["r²SCAN+rVV10 relaxation of the starting surface in our DFT code, with other functionals' single points (64 atoms): 290 s on 16 vCPUs (AMD EPYC).", "r²SCAN+rVV10 relaxations of a gas in our DFT code, with other functionals' single points, 7 runs (1 to 4 atoms): 29 to 1,029 s each on 8 vCPUs (AMD EPYC).", "relaxations with the treatment undone, on the learned potential PET-MAD-S (1.6): 43 s on 32 vCPUs (AMD EPYC 9755).", "r²SCAN+rVV10 relaxations of the surfaces that products leave behind, in our DFT code, with other functionals' single points, 2 runs (63 to 64 atoms): 539 to 679 s each on 32 vCPUs (AMD EPYC, Intel Xeon).", "basin hopping on the learned potentials PET-MAD-XS and PET-MAD-S (1.6), 2 runs (68 atoms): 628 to 657 s each on 16 vCPUs (AMD EPYC).", "r²SCAN+rVV10 relaxations of a coverage's candidates in our DFT code, with other functionals' single points, 2 runs (68 atoms): 402 to 971 s each on 32 vCPUs (AMD EPYC, Intel Xeon).", "relaxations with a learned potential, and not DFT, 2 runs (68 atoms): 1 to 3 s each on one shared H100."]}